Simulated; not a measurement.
{"formula": "Sr2FeIrO6", "space_group": "P2_1/c", "property": "magnetic ground state among collinear orders", "method": {"name": "r²SCAN+U (U = 2.5 eV on Fe)", "program": "dft", "known_error": "On oxides and halides with a U in our tests, it told rightly whether a magnet has a net moment or is an antiferromagnet in 158 of 184, missed measured ordered moments by 0.3 μB on average, and gave an order to 10 of 11 that really have none. Its competing phases and elements may have used one too. Put on one zero, their energies agreed within 0.13 meV per atom in nine of ten, but about one magnetic run in fifty ended in another state."}, "notes": ["The moments are spins alone, and a site's is that within a sphere whose radius is about 0.4 of its atom's shortest bond. That holds only a third to three quarters of a 4d or 5d ion's spin.", "A label such as O1 counts that element's sites, in the structure's order.", "The values with spin–orbit coupling rest on a further run, with no atom moved and the spins started along c. All the others leave it out.", "The magnetic orders were compared without spin–orbit coupling, which is strong on Ir, and can change which is lowest."], "caution": "Some of these results are doubtful; see the notes after them.", "structure": {"cell": {"a": 5.588, "b": 5.552, "c": 9.636, "beta": 125.41}, "sites": [["Sr", "4e", 0.2515, 0.0084, 0.75], ["Fe", "2a", 0, 0, 0], ["Ir", "2d", 0.5, 0, 0.5], ["O", "4e", 0.2094, 0.0017, 0.2527], ["O", "4e", 0.2621, 0.7341, 0.0223], ["O", "4e", 0.2886, 0.2392, 0.0223]], "relaxed_in": "r²SCAN+U (U = 2.5 eV on Fe)", "starting_structure": "a calculated one from the Alexandria database"}, "values": {"magnetic_order": "ferromagnetic", "kind_of_order_is_decided_in_this_method": true, "net_moment_μB_per_formula_unit": 7.0, "magnetisation_T": 0.67, "site_moments_μB": {"Fe": 3.93, "Ir": 0.94, "O1": 0.23, "O2": 0.23, "O3": 0.23}, "spin_polarisation_at_fermi_level_percent": -100, "whole_band_gap_of_the_insulating_spin_eV": 2.88, "with_spin_orbit": {"sizes_of_spin_moments_μB": {"Fe": 3.93, "Ir": 0.84, "O": 0.21}, "net_spin_moment_μB_per_formula_unit": 6.78}, "without_it_on_the_same_k_points": {"sizes_of_spin_moments_μB": {"Fe": 3.93, "Ir": 0.94, "O": 0.23}, "net_spin_moment_μB_per_formula_unit": 7.0}, "list_of_orders": [{"order": "parallel spins", "energy_meV_per_magnetic_atom": 0}, {"order": "spins opposed in 1/6 of the Fe–Ir pairs at 3.93 Å and 2/5 of the Fe–Fe pairs at 5.56 Å", "energy_meV_per_magnetic_atom": 14.2}, {"order": "spins opposed in 1/6 of the Fe–Ir pairs at 3.93 Å and 3/10 of the Fe–Fe pairs at 5.56 Å", "energy_meV_per_magnetic_atom": 14.5}, {"order": "Fe opposed to Ir (spins opposed in all of the Fe–Ir pairs at 3.93 Å and none of the Fe–Fe pairs at 5.56 Å) (0.7 μB on Ir)", "energy_meV_per_magnetic_atom": 96}]}, "ground_state": {"method": "r²SCAN+U", "program": "dft", "energy_above_hull_meV_per_atom": 0}, "notes_on_the_results": {"notes": ["By their coarse meshes of k-points, the list's energies can be several meV off.", "The polarisation is averaged over about 0.1 eV, and is negative since it favours the minority spin.", "The pairs that O bridges at over 140° are Fe–O–Ir at 3.93 Å (166 to 168°).", "This is the lowest state found from 20 collinear starts. The list's distances and energies, per Fe or Ir atom, are from rougher runs with fewer k-points, on the structure relaxed from parallel spins. With the two compared states relaxed and with the full k-points, the best other state of short period (spins opposed in half of the Fe–Ir pairs at 3.93 Å and 2/5 of Fe–Fe at 5.56 Å) lies 30 meV per Fe or Ir atom higher. An order that turns over less often, as with two layers up and two down, lies closer to parallel spins, at +12.8 meV per Fe or Ir atom with the full k-points, but isn't counted as the best other state. At least one more order whose period is longer than the shortest in its direction lies closer too, and isn't counted either. The list leaves out further states, from +25 up.", "The electrons with a U may settle in several states, and this is the lowest that a search found in this cell.", "It is a half-metal, with its gap in the majority spin.", "The crystal comes out as a metal with its U, which suits insulators: a U favours moments, and an order of charges or orbitals that would open a gap can be missed."]}}